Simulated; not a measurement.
{"formula": "HfRhZn11", "space_group": "C2/m", "property": "orbital make-up of the electronic states", "method": {"name": "r²SCAN, with Löwdin's projections of the states", "program": "our DFT code", "known_error": "In our tests on 61 crystals, our DFT code and VASP agreed within 0.05 eV on a centre and 1 point on a share nine times in ten, but another choice of orbitals often changes a share by 10 to 60% of itself, and typically moves a centre by 0.1 eV, or by 0.3 for an early metal's d and 0.7 for a metal's p."}, "notes": ["Our DFT code projects the states on free atoms' orbitals, made orthogonal by Löwdin's method, and our own script averages over energy, so counts and shares are approximate.", "A shell's centre is the mean energy of the middle 80% of its filled states, over all its element's atoms, and its marks are the means around their 10% and 90% points. Its count includes its share of the bonds, so a formally empty shell has one too.", "In our tests against measurement (in arXiv:1505.05245 and arXiv:2007.11150), r²SCAN put the d states of Zn and Cd 1.6 to 3.2 eV too high.", "Energies are from the Fermi level, and states are counted down to −12 eV, or −17 for Hf 5d and Zn 3d. A shell may have gaps between its marks, so its centre is a mean and needn't be a level. Weight in a distant band can pull a mark far out, and the centre too.", "Densities of states are of both spins, and are converged to about 5%, except beside narrow peaks and in dips. Those at the Fermi level are averaged over about 0.1 eV, so beside a steep edge they take in its tail.", "These states are calculated without spin–orbit coupling, which would split Hf 5d."], "caution": "Some of these results are doubtful; see the notes after them.", "structure": {"cell": {"a": 5.05, "b": 12.282, "c": 6.557, "beta": 111.58}, "sites": [["Hf", "2a", 0, 0, 0], ["Rh", "2c", 0, 0, 0.5], ["Zn", "2d", 0, 0.5, 0.5], ["Zn", "4e", 0.25, 0.25, 0], ["Zn", "8j", 0.1029, 0.3945, 0.2098], ["Zn", "8j", 0.16, 0.1736, 0.3511]], "relaxed_in": "r²SCAN", "starting_structure": "a calculated one from the Alexandria database"}, "values": {"filled_shells": {"Hf 5d": {"electrons_per_atom": 3.7, "centre_eV": -2.08, "lower_mark_eV": -6.5, "upper_mark_eV": -0.3}, "Rh 4d": {"electrons_per_atom": 8.8, "centre_eV": -2.69, "lower_mark_eV": -5.3, "upper_mark_eV": -1.1}, "Zn 3d": {"electrons_per_atom": 10.0, "centre_eV": -7.74, "lower_mark_eV": -8.5, "upper_mark_eV": -7.1}}, "states_at_the_fermi_level_per_eV_per_atom": 0.32, "mean_states_per_eV_per_atom_in_ranges_from_the_fermi_level": {"−1.5 to 0 eV": 0.4, "−0.3 to 0 eV": 0.31, "0 to 0.3 eV": 0.32, "0 to 1.5 eV": 0.26}, "shares_at_the_fermi_level_percent": {"Hf 5d": 30, "Rh 4d": 14, "Zn 3d": 3, "the rest": 54}, "states_at_the_fermi_level_per_eV_per_atom_of_its_element": {"Hf 5d": 1.23, "Rh 4d": 0.57, "Zn 3d": 0.009}}, "ground_state": {"method": "r²SCAN", "program": "our DFT code", "energy_above_hull_meV_per_atom": 59, "magnetic_order": "none"}, "notes_on_the_results": {"notes": ["Within 1.5 eV of the Fermi level the density of states, per eV and atom and averaged over about 0.1 eV, is highest (0.49) at −1.35 eV. Within 1.5 eV of the Fermi level it is lowest (0.19) at +1.45 eV.", "The rest of the states lies in shells that aren't named, such as most elements' outer s, or in no orbital, as between the atoms. At the Fermi level it is so large that the named shells are a poor description. Most metals' empty p shells aren't projected on, so their neighbours' counts and shares take in part of that weight."]}, "run_times": {"this_property": ["Our DFT code, r²SCAN single point with density of states (13 atoms, 384 k-points, 2,475-point k-mesh for the density of states): 46 s on 16 vCPUs (AMD EPYC)."]}}